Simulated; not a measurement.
{"formula": "AlTa7N8", "space_group": "Fm-3m", "property": "core-level binding energy in X-ray photoemission", "of": {"line": "Al 2p3/2"}, "method": {"name": "HSE06 without the valence electrons' spin–orbit coupling, with a core electron lifted to the Fermi level on one atom in a supercell of 64 atoms, and the valence electrons relaxed (ΔSCF)", "program": "dft", "known_error": "In our tests without moments, this calculation in HSE06 missed 25 measured lines of B to Ti by 0.45 eV on average, mostly on the low side."}, "notes": ["The energies are the calculation's own, with no measured line to set their scale. In the supercell, the DFT code's search for a lower state of the electrons was off. Satellites, vibrations and surfaces are left out."], "values": {"binding_energy_from_the_fermi_level_eV": 74.1, "counted_from": "the Fermi level"}, "structure": {"cell": {"a": 8.722}, "sites": [["Al", "4a", 0, 0, 0], ["Ta", "4b", 0.5, 0.5, 0.5], ["Ta", "24d", 0, 0.25, 0.25], ["N", "8c", 0.25, 0.25, 0.25], ["N", "24e", 0.2285, 0, 0]], "relaxed_in": "r²SCAN", "starting_structure": "an ordered model of a disordered alloy, made by putting other elements into a structure from the Materials Project or the Crystallography Open Database and relaxing it with the learned potential PET-OMat"}, "ground_state": {"method": "r²SCAN", "program": "dft", "energy_above_hull_meV_per_atom": 373, "magnetic_order": "none"}, "notes_on_the_results": {"notes": ["The same calculation in plain r²SCAN gives 75.78 eV. Part of that difference is the core's own, and alike in all of the element's crystals."]}, "run_times": {"this_property": ["HSE06 single point (16 atoms, 128 k-points): 49 s on 16 vCPUs (AMD EPYC).", "HSE06 ΔSCF core-level binding energy from a ground state and a spin-polarised core-hole run (64 atoms, 32 k-points): 66 min on 16 vCPUs (AMD EPYC).", "r²SCAN single point (16 atoms, 128 k-points): 7 s on 4 vCPUs (AMD EPYC).", "r²SCAN ΔSCF core-level binding energy from a ground state and a spin-polarised core-hole run (64 atoms, 32 k-points): 38 s on 16 vCPUs (AMD EPYC).", "Together these used 18 vCPU-hours."]}}